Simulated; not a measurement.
{"formula": "Li2WO3(TeO3)", "space_group": "P2_1/c", "property": "an insulator's quasiparticle gap, as photoemission measures it", "method": {"name": "G₀W₀, starting from the crystal as relaxed in r²SCAN", "program": "dft", "settings": {"start": "HSE06"}, "as_run": ["G₀W₀ from HSE06, by the DFT code, on the structure that r²SCAN relaxed in the DFT code, with the screening's full dependence on frequency and without spin–orbit coupling or phonons."], "by_quantity": ["band gap, least direct gap: G₀W₀ from HSE06"], "in_general": "One step of many-body perturbation theory corrects a starting functional's band edges for screened exchange and correlation. Excitons, phonons and spin–orbit coupling, which usually lower absorption edges, are left out. Started from r²SCAN it averaged 0.1 eV above 24 simple solids' measured gaps, and started from HSE06 0.3, scattering by 0.2. From r²SCAN, shallow filled d levels left gaps too narrow, by 1.4 eV in CuCl and 0.5 in ZnO, probably partly because our basis is incomplete. The DFT code calculates the quasiparticle levels. Our own scripts extrapolate them in plane waves and k-points, interpolate the corrections onto the crystal's denser bands, and for heavy atoms may estimate spin–orbit coupling from its effect in r²SCAN."}, "notes": ["G₀W₀ from HSE06, by the DFT code, on the structure that r²SCAN relaxed in the DFT code, with the screening's full dependence on frequency and without spin–orbit coupling or phonons."], "structure": {"cell": {"a": 5.39, "b": 12.977, "c": 8.507, "beta": 124.83}, "sites": [["Li", "4e", 0.0423, 0.0674, 0.2391], ["Li", "4e", 0.262, 0.1449, 0.0192], ["W", "4e", 0.4756, 0.0926, 0.7567], ["Te", "4e", 0.1805, 0.7041, 0.932], ["O", "4e", 0.1582, 0.0564, 0.7629], ["O", "4e", 0.1928, 0.6924, 0.7092], ["O", "4e", 0.2214, 0.2486, 0.6917], ["O", "4e", 0.3058, 0.0211, 0.1622], ["O", "4e", 0.314, 0.0928, 0.5087], ["O", "4e", 0.3299, 0.6569, 0.4678]], "relaxed_in": "r²SCAN", "starting_structure": "a measured one from the Crystallography Open Database"}, "values": {"band_gap_by_G₀W₀_from_HSE06_in_eV": 6.09, "least_direct_gap_by_G₀W₀_from_HSE06_in_eV": 6.09, "excess_of_the_least_direct_gap_over_the_band_gap_by_G₀W₀_from_HSE06_in_eV": 0}, "notes_on_the_results": {"notes": ["Band gap by G₀W₀: 6.09 eV, direct, at Γ. Other k-points, in another valley or along a flat band, lie so near an edge in energy that whether the gap is direct is too close to tell. Taken at face value, the conduction band is about as high at the zone-boundary point k = (0, 0.5, 0.5) as at Γ. In r²SCAN the conduction-band bottom is at a point near k = (0.02, 0.06, −0.41), where G₀W₀'s band is too near its own bottom to tell which is lower. Here k is in the reciprocal axes of the conventional cell.", "In HSE06, G₀W₀'s two edge states lie 4.92 eV apart. With bare exact exchange in place of HSE06's exchange and correlation they would lie 12.6 eV apart, so screening takes back 6.5 eV. The quasiparticles' weights Z are 0.80 at the top and 0.83 at the bottom.", "Convergence: 12 k-points, with the screening and the empty bands cut off at 100 eV, give an unconverged 5.99 eV. Extrapolating the mesh, from 8 and 12 points, changes that by −0.01 eV. Extrapolating the basis, by runs with harder PAW files and cutoffs of up to 260 eV on a coarser mesh, from r²SCAN, and by a remainder that is fitted to higher cutoffs in small cells, changes it by +0.11 eV. The numerical error is about ±0.06 eV, mostly from the basis.", "Spin–orbit coupling narrows r²SCAN's gap by 0.11 eV."], "on_the_method": {"caveats": ["The numerical error is about ±0.06 eV, mostly from the basis."], "uncertainty_of_the_calculation": {"band gap": "0.06 eV"}}}, "run_times": {"this_calculation": ["G₀W₀@HSE06 quasiparticle energies with their ground state (40 atoms, 8 k-points, 1,253 bands, 100 eV screening cutoff): 3.2 min on 16 vCPUs (Intel Xeon).", "G₀W₀@HSE06 quasiparticle energies with their ground state (40 atoms, 12 k-points, 1,253 bands, 100 eV screening cutoff): 2.7 min on 60 vCPUs (AMD EPYC).", "G₀W₀@r²SCAN quasiparticle energies with their ground state, 2 runs (40 atoms, 2 k-points): 58 s (1,253 bands, 100 eV screening cutoff) and 78 s (1,365 bands, 105 eV screening cutoff) on 4 vCPUs.", "G₀W₀@r²SCAN quasiparticle energies with their ground state (40 atoms, 2 k-points, 2,523 bands, 165 eV screening cutoff): 2.7 min on 16 vCPUs (Intel Xeon).", "G₀W₀@r²SCAN quasiparticle energies with their ground state (40 atoms, 2 k-points, 4,822 bands, 260 eV screening cutoff): 3.3 min on 60 vCPUs (AMD EPYC).", "r²SCAN single point with band energies (40 atoms, 20 k-points, bands at 6 k-points): 18 s on 16 vCPUs (Intel Xeon).", "r²SCAN single point with band energies (40 atoms, 20 k-points, bands at 2 k-points): 24 s on 4 vCPUs (Intel Xeon).", "r²SCAN+SOC single point with band energies (40 atoms, 20 k-points, with a search for the band edges over many further k-points): 52 s on 16 vCPUs (AMD EPYC).", "Together these used 8.0 vCPU-hours."]}}